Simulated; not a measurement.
{"formula": "ScMgCuAu", "space_group": "F-43m", "property": "Mössbauer parameters", "of": {"nucleus": "197Au"}, "method": {"name": "r²SCAN", "program": "dft", "known_error": "In our tests on ten salts, and no alloy, its splittings missed the measured ones by 0.4 mm/s on average, and by as much where they were small."}, "notes": ["The parameters are for atoms at rest. They are calculated with harder PAW data than usual. Velocities are for the γ ray of 77.3 keV.", "The line was fitted to shifts from −1.47 to +2.45 mm/s, so one outside that range may be further off.", "The values leave out spin–orbit coupling."], "values": {"sites": {"Au": {"isomer_shift_mm_per_s": null, "quadrupole_splitting_mm_per_s": 0}}}, "structure": {"cell": {"a": 6.507}, "sites": [["Sc", "4a", 0, 0, 0], ["Mg", "4b", 0.5, 0.5, 0.5], ["Cu", "4c", 0.25, 0.25, 0.25], ["Au", "4d", 0.75, 0.75, 0.75]], "relaxed_in": "r²SCAN", "starting_structure": "a calculated one from the Open Quantum Materials Database"}, "ground_state": {"method": "r²SCAN", "program": "dft", "energy_above_hull_meV_per_atom": 30, "magnetic_order": "none"}, "notes_on_the_results": {"notes": ["At Au the isomer shift comes out as +5.88 mm/s.", "By Löwdin's projections, Au's d orbitals hold 9.66 electrons. These counts move charge from anions to cations, so they compare only between sites with like neighbours, and to about 0.03 electron.", "The isomer shift is against a source in Pt, from the density at the nucleus by a straight line that is fitted to the measured shifts of 12 sites. It misses those by nearly a fifth of their range, so the shift isn't given as a value."]}, "run_times": {"this_property": ["r²SCAN single point with electric field gradients, 2 runs (4 atoms, 800 eV cutoff): 39 s (18×18×18 k-mesh) and 75 s (24×24×24 k-mesh) on 4 vCPUs (AMD EPYC).", "r²SCAN single point (4 atoms, 15×15×15 k-mesh): 16 s on 4 vCPUs (AMD EPYC).", "Together these used 8.7 vCPU-minutes."]}}